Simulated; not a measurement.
{"formula": "Nb14AlSn", "space_group": "P4/mmm", "property": "Bader charges", "method": {"name": "r²SCAN, with Bader's analysis of the density", "program": "our DFT code", "known_error": "In our tests on over 100 crystals, our DFT code's and VASP's mean charges of an element differed by 0.01 e in the median, and by about 0.3 e at most, in perchlorates, where our DFT code's match a calculation with all the electrons."}, "notes": ["Sites are numbered by element in the order of the structure's list, and are given only where an element's atoms differ by 0.05 e or more.", "A Bader charge is not an oxidation state: in a salt it's usually smaller, and in an alloy it also counts how the atoms share the space.", "Our own script averages the atoms' charges, and gives any maximum of the density on a bond between two like atoms of a non-metal or metalloid to those atoms.", "Electrons between the atoms, as in an electride, count as an atom's unless the density has a maximum there.", "The values leave out spin–orbit coupling."], "values": {"mean_charges_e": {"Nb": 0.08, "Al": -0.22, "Sn": -0.92}, "charges_of_unlike_sites_e": {"Nb1": -0.17, "Nb2": -0.06, "Nb3": 0.06, "Nb4": 0.14, "Nb5": 0.12}, "mean_basin_volumes_Å3": {"Nb": 17.9, "Al": 16.5, "Sn": 22.9}}, "structure": {"cell": {"a": 6.632, "c": 6.597}, "sites": [["Nb", "1a", 0, 0, 0], ["Nb", "1c", 0.5, 0.5, 0], ["Nb", "2e", 0, 0.5, 0.5], ["Nb", "2f", 0, 0.5, 0], ["Nb", "8r", 0.2464, 0.2464, 0.2402], ["Al", "1b", 0, 0, 0.5], ["Sn", "1d", 0.5, 0.5, 0.5]], "relaxed_in": "r²SCAN", "starting_structure": "a calculated one from the Alexandria database"}, "ground_state": {"method": "r²SCAN", "program": "our DFT code", "energy_above_hull_meV_per_atom": 55, "magnetic_order": "none"}, "run_times": {"this_property": ["Our DFT code, r²SCAN single point with Bader charges (16 atoms, 686 k-points): 36 s on 16 vCPUs (Intel Xeon)."]}}